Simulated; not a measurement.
{"material": "amorphous HfAl₂O₅", "defect": "Ta in place of Hf", "method": "These results are calculated by density functional theory, in the hybrid HSE06 unless a key names another functional. The film is modelled by 6 periodic cells, with no surface, which were chosen from 8 for a low energy and a wide gap. First the learned potential PET-MAD-S 1.6 quenched them from the melt at about 70 K/ps, with springs to keep hot anions from pairing. r²SCAN then aged each by keeping whichever of over 100 local disturbances lowered it, and r²SCAN+rVV10 relaxed it to zero stress. Plain r²SCAN then relaxed its atoms once more. Each site is a random Hf atom of a cell. The film only relaxes about the defect, and isn't melted or annealed with it, so an impurity that was there during growth may be bonded otherwise. Our plane-wave PAW DFT code relaxed each charge at fixed volume and spin, first in r²SCAN (500 eV) from distorted starts and from the neighbouring charges' structures, and then in HSE06 (450 eV) from the best of those, at the k-point (¼, ¼, ¼), with Γ too for the band edges. Spin–orbit coupling and zero-point motion are left out. Charged cells have Kumagai and Oba's correction, and vertical levels that of Gake et al., both in our own code, with the film's dielectric constants from perturbation theory in r²SCAN, at Γ in one to three of its cells.", "known_error": "In our tests, mostly on vacancies, H and main-group guests in oxides and nitrides, a site's thermodynamic level in HSE06 moved by 0.05 eV in VASP at the same structures (root mean square), by 0.2 in a cell four times as large, and by 0.2 with 60% more starts, which moved a mean of six sites by 0.1. Most hardly moved, and a few by 1 eV or more. Those starts moved HSE06's vertical levels by 0.4 eV, and formation energies in both HSE06 and r²SCAN by 0.2, apart from two sites in Si₃N₄. Where we compared them, HSE06's gaps of such cells lay from about 1.5 eV under measured ones (SiO₂ and AlN) to about 1 over (Nb₂O₅), so whether a level near an edge is in a real film's gap isn't settled.", "check_against_measurements": "In HSE06, eleven vertical levels in amorphous oxides were 0.9 eV from measured absorption, photoemission and detrapping energies (root mean square), which misses our bar of 0.6, though an absorption also has the attraction that these leave out. The error in a change was 1.2 eV, against 2.1 for predicting none. HSE06's thermodynamic levels in two silicate glasses failed against redox potentials in melts: under 80% of pairs were in order, and changes were worse than predicting none. A melt compensates each charge and these cells don't, and the errors follow the defect's charge, by about 1 eV for each unit.", "definitions": "A level is the Fermi level at which two relaxed charges are equal in energy, whatever barrier lies between them. A vertical level keeps the atoms of its first charge, and has no attraction between electron and hole. Each method's edges are its own highest filled and lowest empty levels of the same cell with nothing added. They can be tail states, and they and the film's own traps can lie on the miscoordinated atoms that a fast quench leaves. U is the level at which a charge gains an electron less that at which it loses one. It is given only at sites where every carrier is on or beside the defect, and the spin on the Ta changes in both steps with no bond between anions made or broken, so its mean needn't be the difference of the mean levels. A carrier counts as spread if under about half of it lies in a sphere of 15 atoms' volume. So small a cell can't hold a shallow, hydrogen-like state. A state with no unpaired electron is spin-restricted. Each method has its own state of each charge, which is the lowest that it found, except that one with a spread carrier has to be 0.7 eV lower to count, and one with a carrier trapped elsewhere 0.5 eV. Charges that weren't tried can be lower, as the film itself can trap further carriers. A bond is any contact within 0.45 Å of the covalent radii's sum that no third atom bridges at over 80°. Formation energies have the Fermi level at the method's own valence edge, and exchange atoms with bcc Ta and hcp Hf. They leave out what the glass itself gained, where undoing the defect shows a gain. If the Ta held all the change, its formal valence would be the charge plus 4. An atom's spin or share is that in its Voronoi cell.", "charges_tried": ["+1", "0", "−1"], "site": "6 of 6", "place_angstrom": [10.67, 1.09, 0.13], "bonds_of_the_Hf_that_was_there_in_r2scan": "O at 2.00, O at 2.03, O at 2.03, O at 2.08, O at 2.19, O at 2.27 Å", "the_host_cells_atoms_by_number_of_bonds_in_r2scan": {"Al": {"4": 12, "5": 16}, "Hf": {"5": 1, "6": 6, "7": 6, "8": 1}, "O": {"2": 1, "3": 59, "4": 10}}, "structure_before_relaxing_made_from_the_r2scan_host": {"lattice_angstrom": [[10.791, 0.1, -0.042], [0.098, 10.955, 0.252], [-0.041, 0.252, 10.757]], "positions_angstrom": {"Al1": [6.26, 1.24, 0.0], "Al2": [2.2, 8.17, 2.0], "Al3": [8.25, 2.68, 8.55], "Al4": [1.73, 4.39, 8.65], "Al5": [5.03, 7.85, 1.93], "Al6": [6.22, 3.87, 6.17], "Al7": [8.32, 8.06, 10.44], "Al8": [5.21, 2.36, 2.54], "Al9": [2.79, 6.66, 9.93], "Al10": [5.79, 10.55, 2.61], "Al11": [7.37, 8.32, 4.0], "Al12": [9.44, 3.88, 0.47], "Al13": [7.8, 1.38, 5.52], "Al14": [8.97, 5.98, 2.09], "Al15": [10.79, 7.15, 8.44], "Al16": [3.87, 10.4, 11.01], "Al17": [1.21, 5.73, 1.28], "Al18": [8.58, 11.52, 2.58], "Al19": [5.78, 8.23, 9.68], "Al20": [8.44, 5.61, 4.8], "Al21": [10.71, 4.69, 6.47], "Al22": [3.26, 4.06, 3.18], "Al23": [4.01, 8.1, 4.74], "Al24": [6.09, 8.08, 6.47], "Al25": [4.8, 5.66, 8.22], "Al26": [1.66, 9.48, 9.8], "Al27": [0.92, 7.46, 5.62], "Al28": [5.47, 5.59, 3.84], "Hf29": [10.23, 8.89, 2.64], "Hf30": [9.37, 9.44, 5.95], "Hf31": [7.17, 10.64, 8.34], "Hf32": [10.33, 0.57, 7.71], "Hf33": [10.05, 2.88, 3.55], "Hf34": [2.32, 0.38, 2.7], "Hf35": [3.43, 1.25, 8.37], "Hf36": [2.83, 5.14, 5.9], "Hf37": [5.97, 4.76, 0.58], "Hf38": [4.91, 0.54, 5.57], "Hf39": [1.71, 1.91, 5.59], "Hf40": [2.41, 3.09, 0.57], "Hf41": [7.77, 5.65, 8.47], "O42": [0.86, 5.72, 5.5], "O43": [2.72, 6.77, 0.94], "O44": [7.21, 1.45, 9.35], "O45": [5.57, 7.2, 4.8], "O46": [9.09, 5.53, 6.43], "O47": [10.81, 8.14, 6.98], "O48": [5.6, 0.9, 3.52], "O49": [2.68, 7.49, 5.71], "O50": [5.9, 4.79, 9.34], "O51": [7.29, 10.73, 6.12], "O52": [8.58, 4.13, 9.64], "O53": [1.34, 9.62, 2.91], "O54": [8.56, 1.6, 7.09], "O55": [5.67, 6.25, 2.12], "O56": [6.11, 2.66, 1.03], "O57": [10.48, 11.08, 5.95], "O58": [9.45, 4.78, 3.56], "O59": [13.15, 9.38, 0.61], "O60": [-0.23, 8.3, 4.61], "O61": [5.24, 0.49, 7.6], "O62": [3.12, 10.33, 9.27], "O63": [6.23, 6.52, 7.42], "O64": [3.43, 2.3, 2.33], "O65": [1.74, 5.21, 10.32], "O66": [4.63, 0.95, 10.21], "O67": [6.18, 8.89, 2.85], "O68": [10.48, 3.11, 5.49], "O69": [4.88, 9.38, 5.66], "O70": [2.99, 0.43, 4.6], "O71": [7.94, 4.74, 1.31], "O72": [0.72, 7.22, 2.28], "O73": [6.04, 8.93, 8.05], "O74": [3.65, 8.19, 3.02], "O75": [0.9, 1.64, 3.52], "O76": [6.84, 4.92, 4.86], "O77": [8.54, 1.55, 3.9], "O78": [2.66, 2.94, 9.29], "O79": [6.27, 2.23, 5.59], "O80": [9.27, 2.2, 1.54], "O81": [0.21, 5.32, 8.19], "O82": [8.55, 9.76, 3.69], "O83": [9.18, 7.19, 9.13], "O84": [7.08, 11.22, 1.61], "O85": [5.12, 3.91, 3.25], "O86": [10.29, 5.37, 1.04], "O87": [3.62, 1.88, 6.47], "O88": [7.38, 3.86, 7.48], "O89": [9.89, 10.69, 1.68], "O90": [5.02, 8.71, 0.38], "O91": [1.57, 3.71, 6.96], "O92": [3.66, 5.63, 4.08], "O93": [1.4, 7.78, 9.37], "O94": [8.26, 6.88, 3.54], "O95": [2.59, 3.49, 4.71], "O96": [9.1, 9.95, 7.92], "O97": [0.3, 10.55, 9.79], "O98": [7.71, 8.2, 5.74], "O99": [4.42, 7.06, 9.39], "O100": [9.05, 7.74, 1.29], "O101": [0.27, 3.23, 10.95], "O102": [1.8, 1.01, 0.75], "O103": [1.81, 4.34, 2.19], "O104": [6.94, 6.92, 10.24], "O105": [2.96, 5.63, 8.12], "O106": [7.37, 9.47, 10.03], "O107": [9.83, 1.94, 9.12], "O108": [1.49, 0.99, 7.46], "O109": [4.17, 10.64, 2.01], "O110": [4.07, 4.28, 0.65], "O111": [4.7, 4.6, 6.67], "Ta112": [10.67, 1.09, 0.13]}}, "gap_in_hse06_ev": 5.51, "gap_in_r2scan_ev": 4.44, "levels": [{"charges": "+1/0", "above_valence_edge_in_hse06_ev": 4.37, "below_conduction_edge_in_hse06_ev": 1.14, "above_valence_edge_in_r2scan_ev": 3.66}, {"charges": "0/−1", "above_valence_edge_in_hse06_ev": 4.95, "below_conduction_edge_in_hse06_ev": 0.56, "above_valence_edge_in_r2scan_ev": 4.11}], "vertical_levels": [{"from_charge": "+1", "to_charge": "0", "above_valence_edge_in_hse06_ev": 5.44, "below_conduction_edge_in_hse06_ev": 0.07}, {"from_charge": "0", "to_charge": "+1", "above_valence_edge_in_hse06_ev": 3.21, "below_conduction_edge_in_hse06_ev": 2.3}, {"from_charge": "−1", "to_charge": "0", "above_valence_edge_in_hse06_ev": 3.63, "below_conduction_edge_in_hse06_ev": 1.88}], "u_by_charge_in_hse06_ev": {"0": 0.58}, "states_in_hse06": [{"charge": "+1", "unpaired_electrons": 0, "lowest_of_the_charges_tried_at_fermi_levels": "below 4.37 eV", "formation_energy_in_r2scan_ev": -0.2, "correction_included_in_hse06_ev": 0.07, "bonds_of_the_added_Ta": "O at 1.91, O at 1.92, O at 1.95, O at 1.99, O at 2.10, O at 2.14 Å", "unpaired_electrons_tried_in_either_method": [0], "starts": {"HSE06": 1, "r²SCAN": 6}, "largest_force_ev_per_angstrom": 0.008, "relaxed_positions_of_atoms_that_moved_over_0.15_angstrom": {"O54": [8.7, 1.73, 7.1], "O97": [0.35, 10.66, 9.9], "O107": [9.7, 1.82, 9.3]}}, {"charge": "0", "unpaired_electrons": 1, "carriers": "on or beside the defect", "lowest_of_the_charges_tried_at_fermi_levels": "above 4.37 eV and below 4.95 eV", "formation_energy_in_r2scan_ev": 3.46, "bonds_of_the_added_Ta": "O at 2.00, O at 2.00, O at 2.02, O at 2.02, O at 2.18, O at 2.22 Å", "atoms_with_most_spin": [{"atom": "Ta112", "spin": 0.71}], "unpaired_electrons_tried_in_either_method": [1], "starts": {"HSE06": 1, "r²SCAN": 9}, "largest_force_ev_per_angstrom": 0.053}, {"charge": "−1", "unpaired_electrons": 2, "carriers": "on or beside the defect", "lowest_of_the_charges_tried_at_fermi_levels": "above 4.95 eV", "formation_energy_in_r2scan_ev": 7.57, "correction_included_in_hse06_ev": 0.2, "bonds_of_the_added_Ta": "O at 2.03, O at 2.04, O at 2.12, O at 2.15, O at 2.19, O at 2.42 Å", "atoms_with_most_spin": [{"atom": "Ta112", "spin": 1.34}], "unpaired_electrons_tried_in_either_method": [0, 2], "starts": {"HSE06": 1, "r²SCAN": 10}, "largest_force_ev_per_angstrom": 0.009, "relaxed_positions_of_atoms_that_moved_over_0.15_angstrom": {"Al18": [8.63, 11.77, 2.37], "O51": [7.13, 10.69, 6.06], "O54": [8.42, 1.48, 7.07], "O80": [9.35, 2.38, 1.61], "O82": [8.58, 9.56, 3.81], "O101": [0.26, 3.26, 10.79], "O102": [1.66, 1.12, 0.91], "O107": [9.91, 2.05, 8.86], "Ta112": [10.56, 1.14, -0.08]}}]}